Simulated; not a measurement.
{"formula": "Ca3Ir2C", "space_group": "C2/c", "property": "surface energy and work function", "of": {"face": "(1 0 1)", "termination": "Ca, with Ir at 1.74 Å beneath it as cut"}, "method": {"name": "r²SCAN on a slab", "program": "dft", "known_error": "In our r²SCAN tests, work functions were 0.2 eV too low on average and up to 0.7 (37 faces of 16 crystals), and five elements' mean surface energies within 21% of measurement; compounds' are untested."}, "notes": ["The surface stress is rough: in our test on one face of a metal, it went from 0.8 to 1.9 N/m with the mesh and the thickness.", "The cut isn't flat, but goes round some atoms.", "The slab is bare and stoichiometric. A learned potential (PET-OMat) chose its cut and starting positions, from which r²SCAN relaxed it. A reconstruction may have been missed, and no other thickness was tried.", "The values leave out spin–orbit coupling."], "caution": "Some of these results are doubtful; see the notes after them.", "values": {"surface_energy_J_per_m2": 0.98, "work_function_eV": 3.01, "tensile_surface_stress_averaged_over_directions_N_per_m": 1.2, "outer_atoms_move_out_from_slab_middle_A": {"Ca": -1.38}}, "structure": {"cell": {"a": 8.985, "b": 8.305, "c": 7.052, "beta": 103.4}, "sites": [["Ca", "4e", 0, 0.1099, 0.25], ["Ca", "8f", 0.1728, 0.4304, 0.9812], ["Ir", "8f", 0.1664, 0.2281, 0.6305], ["C", "4e", 0, 0.7855, 0.25]], "relaxed_in": "r²SCAN", "starting_structure": "a calculated one from the Alexandria database", "slab": {"atoms": 60, "thickness_A": 12.2, "surface_cell": {"a": 8.3, "b": 12.64, "gamma": 90.0}}}, "ground_state": {"method": "r²SCAN", "program": "dft", "energy_above_hull_meV_per_atom": 0, "magnetic_order": "none"}, "notes_on_the_results": {"notes": ["Relaxing moves Ca atoms by up to 2.7 Å, so the values are of a face that has rearranged, and may no longer end as it was cut.", "The final run, on a finer mesh than the relaxation's, leaves forces of up to 0.11 eV/Å, so the moves are rough.", "The cut breaks 22.9 Ca–Ir (2.92 to 3.21 Å) bonds per nm², besides 7.6 Ca–C (3.33 Å) contacts, for the two new faces together.", "Another cut of this face gives 0.98 J/m²."]}, "run_times": {"this_property": ["The learned potential PET-OMat, first guess at the structure, which DFT may not use (12 atoms): 9 s on 4 vCPUs (AMD EPYC).", "The learned potential PET-OMat, screening and relaxations of candidate slabs, 3 runs (at most 112 atoms): from 99 s (1 face) to 9.4 min (16 faces) on 16 vCPUs (AMD EPYC), summing to 13 min.", "r²SCAN relaxation in a fixed cell, 4 runs (cell with vacuum): from 80 s (60 atoms, 15 k-points, 7 steps) to 5.3 min (60 atoms, 15 k-points, 15 steps) on 16 vCPUs, summing to 9.7 min.", "r²SCAN single point, 7 runs: from 28 s (12 atoms, 945 k-points) to 2.2 min (60 atoms, 35 k-points, cell with vacuum) on 16 vCPUs, summing to 7.9 min.", "Together these used 8.2 vCPU-hours.", "These runs were for 4 cuts of its faces together."]}}